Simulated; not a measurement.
{"formula": "IrHBr4", "space_group": "C2/c", "property": "Mössbauer parameters", "of": {"nucleus": "193Ir"}, "method": {"name": "r²SCAN+rVV10", "program": "dft", "known_error": "These runs use's own PAW data, which differ from the ground state's."}, "notes": ["Spin–orbit coupling is left out, which can move the gradients at and beside Ir. In our tests it moved some heavy elements' by next to nothing, and Bi's in Bi₂Se₃ by over half.", "The remaining notes are on the crystal's structure and ground state.", "In our tests on compounds of Rh, Ir, Pd, Pt or Au with oxygen or a halogen, the gap in r²SCAN+rVV10 was typically 30 to 50% narrower than HSE06's, which may itself be too wide."], "structure": {"cell": {"a": 5.884, "b": 17.375, "c": 6.438, "beta": 95.07}, "sites": [["Ir", "4e", 0, 0.0517, 0.25], ["H", "4e", 0, 0.6477, 0.25], ["Br", "8f", 0.2322, 0.0492, 0.5932], ["Br", "8f", 0.2404, 0.1542, 0.1092]], "relaxed_in": "r²SCAN+rVV10", "starting_structure": "a calculated one from the Alexandria database"}, "values": {"sites": {"Ir": {"isomer_shift_mm_per_s": -1.74, "quadrupole_splitting_mm_per_s": 0.73, "Vzz_1e21_V_per_m2": 4.72, "asymmetry": 0.16, "Vzz_axis": "at 23° to its shortest bond (to Br)"}}}, "ground_state": {"method": "r²SCAN+rVV10", "program": "dft", "energy_above_hull_meV_per_atom": 56, "magnetic_order": "none"}, "notes_on_the_results": {"notes": ["The parameters are for atoms at rest. Velocities are for the γ ray of 73 keV. The splitting has the sign of eQVzz, for the ground level's tabulated quadrupole moment Q of +751 mb (Stone, IAEA, INDC(NDS)-0833, 2021).", "By Löwdin's projections in the DFT code, Ir's d orbitals hold 7.81 electrons, and dxy + dx²−y² − (dxz + dyz)/2 − dz² is +0.01, with z along the axis of Vzz. These counts move charge from anions to cations, so they compare only between sites with like neighbours, and to about 0.03 electron. A positive imbalance makes Vzz more positive, but uneven p orbitals, which aren't counted, often outweigh it.", "The isomer shift is against Ir metal, from the density at the nucleus by a straight line that is fitted to the measured shifts of 7 sites. So few sites make the known error itself unsure, and five of them are complex ions, which we calculated in salts of our own choice."]}, "run_times": {"this_property": ["r²SCAN+rVV10 single point with electric field gradients (12 atoms, 108 k-points): 68 s on 4 vCPUs (Intel Xeon).", "r²SCAN+rVV10 single point (12 atoms, 108 k-points): 12 s on 16 vCPUs (Intel Xeon).", "Together these used 7.7 vCPU-minutes."]}}